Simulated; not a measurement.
{"formula": "C22H12N4", "space_group": "P-1", "property": "point defect", "of": {"defect": "N vacancy", "site_is_one_of": [["N", "2i", 0.2327, 0.0353, 0.0741], ["N", "2i", 0.3911, 0.5035, 0.8181]]}, "method": {"name": "r²SCAN+rVV10 supercell at one k-point, searched from several starting structures in PBEsol, corrected for its size, and set against HSE06's band edges", "program": "VASP 6.6.1, with our DFT code for the band edges and the permittivity, and pydefect 0.10.1 for the correction", "known_error": "Seven anion vacancies' levels were 0.6 eV from measured ones on average; formation energies were 0.5 eV off for Schottky and Frenkel pairs, nearly all in halides, and a like calculation of neutral oxygen vacancies was 0.8 eV off."}, "notes": ["Charges from +3 to −1 were calculated, in a supercell of 114 atoms whose images lie 10.7 Å apart. There, at one mean-value k-point, away from Γ, VASP relaxed four defect structures with PBEsol, and then, with r²SCAN+rVV10, the best at each charge that the defect held. A relaxation stops, often at its first step in the second functional, once it is predicted to gain under 4 meV more in the first or 8 meV in the second, and that gain is counted. One that runs out of steps may have up to 50 meV left. The size correction (after Kumagai and Oba) uses a static permittivity of 3.1 to 6.1 by axis."], "caution": "Some of these results are doubtful; see the notes after them.", "values": {"stable_charges": null, "transition_levels": null, "formation_energy_with_fermi_level_at_valence_band_top_eV": null, "formation_energy_with_fermi_level_in_mid_gap_eV": null}, "structure": {"cell": {"a": 7.247, "b": 7.76, "c": 8.064, "alpha": 84.72, "beta": 79.99, "gamma": 61.5}, "sites": [["C", "2i", 0.0041, 0.446, 0.4311], ["C", "2i", 0.0379, 0.715, 0.5348], ["C", "2i", 0.0518, 0.5041, 0.2647], ["C", "2i", 0.085, 0.7674, 0.372], ["C", "2i", 0.0907, 0.6618, 0.2362], ["C", "2i", 0.3049, 0.9452, 0.9512], ["C", "2i", 0.386, 0.8386, 0.7994], ["C", "2i", 0.3908, 0.6535, 0.8077], ["C", "2i", 0.4392, 0.1051, 0.6504], ["C", "2i", 0.4461, 0.9171, 0.6507], ["C", "2i", 0.4893, 0.1855, 0.505], ["H", "2i", 0.0312, 0.7954, 0.6406], ["H", "2i", 0.0577, 0.4215, 0.1607], ["H", "2i", 0.1208, 0.8886, 0.3461], ["H", "2i", 0.1281, 0.7045, 0.1084], ["H", "2i", 0.3935, 0.1835, 0.7671], ["H", "2i", 0.4832, 0.3277, 0.5062], ["N", "2i", 0.2327, 0.0353, 0.0741], ["N", "2i", 0.3911, 0.5035, 0.8181]], "relaxed_in": "r²SCAN+rVV10", "starting_structure": "a measured one from the Crystallography Open Database"}, "ground_state": {"method": "r²SCAN+rVV10", "program": "our DFT code", "energy_above_hull_meV_per_atom": 319, "magnetic_order": "none"}, "notes_on_the_results": {"notes": ["The band edges are HSE06's, by our DFT code, 1.1 eV apart. Aligned by the mean electrostatic potential, HSE06's valence-band top lies 0.27 eV below r²SCAN+rVV10's, and its conduction-band bottom 0.24 eV above r²SCAN+rVV10's, whose gap is 0.57 eV with the supercell's settings. Unless it is said below, a deep level stays put while those edges move, so its depth changes by that edge's shift.", "The defect's levels aren't settled, since at every charge that was calculated some of the charge was in a band, and not on the defect.", "The remaining notes are on the crystal's structure and ground state.", "In our tests on crystals of molecules, so narrow a gap in r²SCAN+rVV10 was typically 25 to 40% narrower than HSE06's, which may itself be too narrow."]}, "run_times": {"this_property": ["Our DFT code, r²SCAN single point, 2 runs (38 atoms): 5 s (36 k-points) and 9 s (120 k-points) on 16 vCPUs (AMD EPYC).", "Our DFT code, r²SCAN single point with band energies, 3 runs (38 atoms): from 12 s (48 k-points, bands at 4 k-points) to 20 s (64 k-points, bands at 204 k-points) on 16 vCPUs, summing to 45 s.", "Our DFT code, HSE06 single point with band energies (38 atoms, 48 k-points, bands at 2 k-points): 3.0 min on 32 vCPUs (Intel Xeon).", "Our DFT code, r²SCAN DFPT Γ-point phonons, permittivity and Born charges with their ground state (38 atoms, 120 k-points, further k-points of its own for the field's response): 5.1 min on 16 vCPUs (Intel Xeon).", "pydefect, finite-size charge corrections, 4 runs: 2 to 3 s each on 4 vCPUs (AMD EPYC), summing to 9 s.", "Its runs, timed or not, include those on the perfect crystal, and any on an element, but not those behind its hull of competing phases."]}}